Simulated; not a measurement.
{"formula": "Sr3In4Al2", "space_group": "Cm", "property": "relaxed structure and formation energy", "method": {"name": "r²SCAN", "program": "dft", "known_error": "On alloys and other crystals with few anions or none in our tests, it missed measured formation enthalpies by 0.05 eV per atom and volumes by 1.5% on average. Its competing phases and elements may have used any of our builds. Put on one zero, their energies agreed within 0.13 meV per atom in nine of ten, but about one magnetic run in fifty ended in another state."}, "notes": ["The hull is built from a list of measured and predicted phases of these elements, in the same method. Most of those were relaxed by a learned potential and then loosely by DFT, which in a few left the potential's cell as it was.", "The states at the Fermi level are averaged over about 0.1 eV.", "A label such as Sr1 counts that element's sites, in the structure's order.", "The formation energy is relative to fcc Sr (ferromagnetic in r²SCAN, unlike the real metal; the moments lower that metal by about 8 meV per Sr atom), tetragonal In and fcc Al.", "Our list of phases has no other structure of this formula, so none was compared.", "The relaxed crystal is itself among the listed phases, one from the Materials Project."], "structure": {"cell": {"a": 11.598, "b": 4.999, "c": 18.296, "beta": 106.72}, "sites": [["Sr", "2a", 0, 0, 0], ["Sr", "2a", 0.1061, 0, 0.8014], ["Sr", "2a", 0.3307, 0, 0.6643], ["Sr", "2a", 0.4372, 0, 0.4665], ["Sr", "2a", 0.6635, 0, 0.3298], ["Sr", "2a", 0.7722, 0, 0.1346], ["In", "2a", 0.1345, 0, 0.4749], ["In", "2a", 0.2957, 0, 0.9911], ["In", "2a", 0.4346, 0, 0.8674], ["In", "2a", 0.4753, 0, 0.1461], ["In", "2a", 0.626, 0, 0.6557], ["In", "2a", 0.7654, 0, 0.5326], ["In", "2a", 0.804, 0, 0.8103], ["In", "2a", 0.9599, 0, 0.3185], ["Al", "2a", 0.0156, 0, 0.5977], ["Al", "2a", 0.0961, 0, 0.2013], ["Al", "2a", 0.3396, 0, 0.2637], ["Al", "2a", 0.6848, 0, 0.9327]], "relaxed_in": "r²SCAN", "before_relaxation": {"source": "a calculated one from the Materials Project", "space_group": "Cm", "cell": {"a": 11.224, "b": 5.321, "c": 18.28, "beta": 106.29}, "sites": [["Sr", "2a", 0, 0, 0], ["Sr", "2a", 0.1091, 0, 0.8011], ["Sr", "2a", 0.3319, 0, 0.6642], ["Sr", "2a", 0.4416, 0, 0.4669], ["Sr", "2a", 0.6668, 0, 0.3296], ["Sr", "2a", 0.7775, 0, 0.135], ["In", "2a", 0.1404, 0, 0.4745], ["In", "2a", 0.2948, 0, 0.9919], ["In", "2a", 0.4307, 0, 0.8672], ["In", "2a", 0.4804, 0, 0.1441], ["In", "2a", 0.6263, 0, 0.6573], ["In", "2a", 0.7639, 0, 0.5332], ["In", "2a", 0.8075, 0, 0.8078], ["In", "2a", 0.9627, 0, 0.32], ["Al", "2a", 0.0274, 0, 0.6011], ["Al", "2a", 0.0927, 0, 0.1997], ["Al", "2a", 0.3519, 0, 0.2659], ["Al", "2a", 0.6941, 0, 0.9342]]}}, "values": {"formation_energy_eV_per_atom": -0.494, "energy_above_hull_meV_per_atom": 20, "cohesive_energy_eV_per_atom": 2.96, "band_gap_eV": 0.0, "states_at_fermi_level_per_eV_per_atom": 0.26, "unenhanced_sommerfeld_coefficient_mJ_per_K2_per_mol_of_atoms": 0.61, "density_g_per_cm3": 5.07, "volume_Å3_per_atom": 28.22, "magnetic_order": "none", "dimensions_of_bonding": 3, "is_polar": true, "nearest_neighbours_Å": {"Al–Al": 2.72, "In–Al": 2.8, "Sr–In": 3.36, "Sr–Al": 3.37}, "neighbours": {"Sr1": "8 In at 3.41 to 3.73 Å, 4 Al (1 at 3.51, 1 at 3.53 and 2 at 3.72 Å) and 4 Sr (1 at 4.10, 1 at 4.16 and 2 at 4.22 Å)", "Sr2 and Sr4": "9 In at 3.36 to 3.75 Å, 3 Al at 3.40 to 3.57 Å and 4 Sr at 4.10 to 4.26 Å", "Sr3": "9 In at 3.40 to 3.73 Å, 3 Al (1 at 3.50 and 2 at 3.72 Å) and 4 Sr (1 at 4.10, 1 at 4.15 and 2 at 4.26 Å)", "Sr5": "5 Al (2 at 3.37, 1 at 3.60 and 2 at 3.65 Å), 7 In at 3.40 to 3.73 Å and 4 Sr (1 at 4.11, 1 at 4.12 and 2 at 4.24 Å)", "Sr6": "6 Al at 3.37 to 3.65 Å, 6 In at 3.40 to 3.69 Å and 4 Sr (1 at 4.10, 1 at 4.12 and 2 at 4.22 Å)", "In1, In3, In6 and In7": "1 Al at 2.80 to 2.95 Å, 3 In at 2.95 to 3.13 Å and 6 Sr at 3.36 to 3.73 Å", "In2 and In5": "2 Al at 2.87 Å, 2 In at 2.98 to 3.13 Å and 6 Sr at 3.42 to 3.71 Å", "In4 and In8": "3 Al at 2.90 to 3.01 Å, 1 In at 2.99 to 3.00 Å and 6 Sr at 3.40 to 3.75 Å", "Al1 and Al4": "4 In at 2.80 to 2.95 Å and 6 Sr at 3.40 to 3.72 Å", "Al2 and Al3": "1 Al at 2.72 Å, 3 In at 2.90 to 3.01 Å and 6 Sr at 3.37 to 3.65 Å"}, "lowest_mixture_of_other_formulas": [{"formula": "SrIn2", "space_group": "P6_3/mmc", "share_of_atoms": 0.667, "formation_energy_eV_per_atom": -0.621, "structure_is_from": "the Materials Project"}, {"formula": "SrAl2", "space_group": "Imma", "share_of_atoms": 0.333, "formation_energy_eV_per_atom": -0.3, "structure_is_from": "the Materials Project"}], "energy_above_that_mixture_meV_per_atom": 20}, "notes_on_the_results": {"notes": ["DFT reaches this structure both by itself and after a learned potential has taken the relaxation's first steps. No distortion of lower symmetry was looked for, except any that an order of spins or orbitals brings, so the crystal may be unstable against one.", "No moments survive from a start with parallel spins.", "Its electrons could fill whole bands, but these overlap the next by at least 0.79 eV."]}, "run_times": {"relaxation_and_ground_state": ["The learned potential PET-MAD, first guess at the structure, which DFT may not use (18 atoms): 10 s on 4 vCPUs (Intel Xeon).", "r²SCAN single point, 2 runs (18 atoms, 25 k-points, spin-polarised): 32 to 50 s each on 4 vCPUs.", "r²SCAN single point, 3 runs (18 atoms): from 12 s (60 k-points, light settings) to 34 s (60 k-points, spin-polarised, light settings) on 16 vCPUs, summing to 71 s.", "r²SCAN relaxation, 3 runs (18 atoms): from 9 s (36 k-points, 2 steps) to 22 s (96 k-points, 5 steps) on 16 vCPUs (AMD EPYC), summing to 46 s.", "r²SCAN single point with band energies (18 atoms, 120 k-points, bands at 146 k-points): 46 s on 16 vCPUs (AMD EPYC).", "Together these used 50 vCPU-minutes."]}}